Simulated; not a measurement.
{"formula": "Co3MnSe4", "space_group": "P-43m", "property": "lattice thermal conductivity", "of": {"temperature_K": 600}, "method": {"name": "the phonons' Boltzmann equation with three-phonon, four-phonon and isotope scattering but none by spins, and wave-like tunnelling between branches, on forces from r²SCAN", "program": "The DFT code, phono3py 4.13 and FourPhonon 1.3, with our own scripts for the force constants", "known_error": "In our test of r²SCAN near 300 K on 44 crystals that are bonded in three dimensions, it lay typically 13% above single crystals' measured values and 50% above polycrystals', and one in ten was off by a factor of 2. None of those was a metal or a magnet, or held hydrogen."}, "notes": ["The crystal is taken as perfectly ordered, and any mixing of its elements on one kind of site, as in a solid solution, would usually lower the conductivity, and greatly if their masses differ widely.", "The conductivity is a mean over directions, for the perfect lattice as it is at 0 K, whether or not that survives to this temperature.", "The force constants were fitted to the forces in 40 randomly displaced supercells, without the long-range forces of Born charges, for which the crystal's gap in r²SCAN is too narrow.", "The strongest bonds set the cubic forces' share, which says little of a loosely held atom.", "The carriers' medians are weighted by the heat that each mode carries, and that of the free path needn't be the product of the other two. These medians follow whichever modes still carry the heat, so more scattering can raise them.", "Branches are counted from the lowest at each wavevector.", "The phonons' mesh has 1,331 wavevectors, and a listed mode's share of the heat is that of all its equivalent wavevectors together. The modes nearest Γ also stand for the longer waves that the mesh misses, so their shares, and those of the lowest frequencies, depend on the mesh.", "Tunnelling between branches is in the conductivity, and is left out of the shares of the heat and of the medians.", "The heat capacity and the diffusivity too are the vibrations' alone.", "Wavevectors q are in the reciprocal axes of the conventional cell.", "The remaining notes are on the crystal's structure and ground state.", "r²SCAN's large moments can open a gap in a chalcogenide or pnictide of Fe, Co or Ni that is really a metal, as FeSe is, though a real gap may also be over twice as wide.", "r²SCAN can choose the wrong magnetic order, or give one to a crystal that really has none."], "caution": "The crystal's structure or ground state is in some doubt; see the notes after the results.", "values": {"conductivity_W_per_m_K": 3.3, "isotopically_pure_conductivity_W_per_m_K": 3.3, "conductivity_in_100_nm_grains_W_per_m_K": 2.1, "frequency_below_which_heat_is_carried_in_100_nm_grains_cm-1": {"50%": 49, "90%": 124}, "percent_of_heat_by_the_lowest_three_branches_in_100_nm_grains": 78, "lattice_thermal_diffusivity_mm2_per_s": 1.7, "isochoric_heat_capacity_MJ_per_m3_K": 1.9, "heat_carriers": {"median_free_path_nm": 37, "median_speed_km_per_s": 1.9, "median_lifetime_ps": 15, "percent_of_heat_capacity_that_carries_half_the_heat": 0.97}, "frequency_below_which_heat_is_carried_cm-1": {"50%": 37, "90%": 107}, "percent_of_heat_by_frequency_cm-1": {"0 to 20": 26, "20 to 40": 25, "40 to 60": 27, "60 to 80": 9, "80 to 100": 1, "100 to 120": 4, "120 to 140": 2, "140 to 160": 2, "over 160": 4}, "percent_of_heat_by_branch": {"1": 24, "2": 32, "3": 30, "4": 2, "5": 1, "6": 1, "7 to 24": 11}, "modes_that_carry_the_most_heat": [{"branch": 3, "at": "q = (1/11, 0, 0)", "equivalent_wavevectors": 6, "frequency_cm-1": 19, "speed_km_per_s": 3.5, "lifetime_ps": 86, "percent_of_heat": 6.4}, {"branch": 2, "at": "q = (1/11, 0, 0)", "equivalent_wavevectors": 6, "frequency_cm-1": 12, "speed_km_per_s": 2.1, "lifetime_ps": 180, "percent_of_heat": 5.0}, {"branch": 1, "at": "q = (1/11, 0, 0)", "equivalent_wavevectors": 6, "frequency_cm-1": 12, "speed_km_per_s": 2.1, "lifetime_ps": 180, "percent_of_heat": 5.0}, {"branch": 3, "at": "q = (1/11, 1/11, 0)", "equivalent_wavevectors": 12, "frequency_cm-1": 27, "speed_km_per_s": 3.4, "lifetime_ps": 41, "percent_of_heat": 5.0}, {"branch": 2, "at": "q = (1/11, 1/11, 0)", "equivalent_wavevectors": 12, "frequency_cm-1": 17, "speed_km_per_s": 2.2, "lifetime_ps": 84, "percent_of_heat": 4.3}, {"branch": 1, "at": "q = (1/11, 1/11, 0)", "equivalent_wavevectors": 12, "frequency_cm-1": 15, "speed_km_per_s": 1.9, "lifetime_ps": 68, "percent_of_heat": 2.6}, {"branch": 3, "at": "q = (2/11, 1/11, 0)", "equivalent_wavevectors": 24, "frequency_cm-1": 42, "speed_km_per_s": 3.0, "lifetime_ps": 15, "percent_of_heat": 2.2}, {"branch": 2, "at": "q = (2/11, 1/11, 0)", "equivalent_wavevectors": 24, "frequency_cm-1": 26, "speed_km_per_s": 2.0, "lifetime_ps": 30, "percent_of_heat": 2.2}], "heat_capacity_weighted_anharmonic_linewidth_percent_of_frequency": 2.1, "cubic_forces_at_classical_thermal_displacements_percent_of_harmonic": 29, "four_phonon_percent_of_heat_carrying_phonons_scattering": 14, "tunnelling_percent_of_conductivity": 4}, "structure": {"cell": {"a": 5.556}, "sites": [["Co", "3c", 0, 0.5, 0.5], ["Mn", "1b", 0.5, 0.5, 0.5], ["Se", "4e", 0.244, 0.244, 0.244]], "relaxed_in": "r²SCAN", "starting_structure": "a calculated one from the Alexandria database"}, "ground_state": {"method": "r²SCAN", "program": "dft", "energy_above_hull_meV_per_atom": 66, "magnetic_order": "antiferromagnetic"}, "notes_on_the_results": {"notes": ["The forces are those of the antiferromagnetic state that was calculated, at 0 K. Its spins then have less symmetry than the crystal, so the fit averages the force constants over their domains, and misses the harmonic forces by 8.3%. Heat that the spins carry is left out, and so is their scattering of phonons. That scattering would lower the lattice's part, above all where the spins are disordered. In our test at 300 K, MnF₂, MnO and MnTe, and NiO and Fe₂O₃ with a U, came out at 0.7 to 1.4 times their measured conductivities, but Cr₂O₃ at 3.4 times.", "The conductivity would be 18% higher without four-phonon scattering, and unchanged in the relaxation-time approximation.", "Our own correction for the longest sound waves, which phono3py's mesh samples poorly, gives 12% of the conductivity.", "The grains' walls are taken to scatter every phonon. The conductivity in grains includes 0.12 W/(m K) of tunnelling, which was calculated again with the walls' scattering added to the modes' widths.", "Tunnelling isn't calculated again for the mean values without four-phonon scattering and with one isotope of each element, but is held at 0.12 W/(m K).", "By the fitted force constants, the lowest optical mode at Γ is 83 cm⁻¹, with 53% of its kinetic energy on Se and 47% on Co; and the lowest mode of the waves that double the cell, at M, is 44 cm⁻¹, with 59% of its kinetic energy on Se and 41% on Co. A mode can be low because its atoms are heavy, so these shares needn't show which atom is held most loosely.", "A separate calculation of its harmonic spectrum, by frozen waves, found no imaginary mode at its own wavevectors.", "The remaining notes are on the crystal's structure and ground state.", "In its magnetic order, a distortion strains the crystal by up to 1.8% and shifts atoms by up to 0.06 Å, which is averaged out in the structure that is given."]}, "run_times": {"this_property": ["Drawing of randomly displaced supercells: 1 s on 4 vCPUs (AMD EPYC).", "r²SCAN single point, 44 runs (spin-polarised): from 93 s (48 atoms, 18 k-points) to 10 min (80 atoms, 3×3×3 k-mesh) on 16 vCPUs, summing to 3.7 h.", "phono3py and FourPhonon, phonon Boltzmann transport with three-phonon scattering and randomly sampled four-phonon processes, after a fit of force constants to given forces (8 atoms, 1,331 three-phonon q-points): 58 s on 16 vCPUs (Intel Xeon).", "Together these used 59 vCPU-hours."]}}